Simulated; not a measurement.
{"formula": "Ti3Nb3Si2", "space_group": "R32", "property": "magnetic moments under pressure", "method": {"name": "r²SCAN, from cells of slightly less and more volume with the shape and atoms relaxed, at 0 K", "program": "dft", "known_error": "In our tests of r²SCAN on three strongly magnetic metals, the net moment's fall with pressure was within 12% of the measured one in two of them, but three times too small in YFe₂, and in 29 crystals whose d ln m/d ln V was 1 or more, another meta-GGA found no magnetic order in half, and typically differed by a factor of two in the rest."}, "caution": "The crystal's structure or ground state is in some doubt; see the notes after the results.", "structure": {"cell": {"a": 7.131, "c": 8.748}, "sites": [["Ti", "9d", 0.7457, 0, 0], ["Nb", "9e", 0.2504, 0, 0.5], ["Si", "6c", 0, 0, 0.2531]], "relaxed_in": "r²SCAN", "starting_structure": "a guess, made by putting other elements into another crystal's structure, and relaxing or resizing it with learned potentials"}, "values": {"log_moment_slope_with_log_volume": 1.85, "hydrostatic_bulk_modulus_GPa": 160}, "ground_state": {"method": "r²SCAN", "program": "dft", "energy_above_hull_meV_per_atom": 96, "magnetic_order": "ferromagnetic", "kind_of_order_is_decided_in_this_method": false}, "notes_on_the_results": {"notes": ["With 2% less and more volume (steps of 0.02 in ln V), and the shape and atoms relaxed, in the same magnetic order, the pressure changes by +3.33 and −3.08 GPa, which is a bulk modulus of 160 GPa. Each 1% of volume changes a by 0.34% and c by 0.33%.", "The integral of the spin density's size, which is 0.14 μB per atom, changes by −3.70% when squeezed and by +3.68% when stretched, so d ln m/d ln V is 1.85. The net moment changes by −0.032 and +0.032 μB per formula unit.", "The remaining notes are on the crystal's structure and ground state.", "The magnetic order is undecided, since the lowest states are too close to rank with confidence. DFT often gives a metal weak moments that the real one lacks, so this one's may not be real."]}, "run_times": {"this_property": ["r²SCAN relaxation in a fixed cell, 5 runs (8 atoms, 686 k-points, spin-polarised): from 18 s (1 step) to 73 s (4 steps) on 16 vCPUs (Intel Xeon), summing to 3.3 min."]}}